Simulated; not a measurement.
{"formula": "Mn3Si2Se6", "space_group": "P-31c", "property": "electric field gradients and quadrupole couplings", "method": {"name": "r²SCAN", "program": "dft", "known_error": "In our tests on 74 crystals, none a known magnet or with a U, 83 quadrupole couplings lay typically 10% from the measured ones, but small ones can be far off, and in four salts with nearly degenerate d orbitals Fe's Mössbauer splittings were mostly 1.6 to 3 times too large."}, "notes": ["The gradients are for atoms at rest. Vzz is the tensor's principal value of largest size. A coupling is the size of eQVzz/h, for the isotope's tabulated quadrupole moment Q (Stone, IAEA, INDC(NDS)-0833, 2021). A site's number counts its element's sites in the structure's order.", "The gradients are those of the magnetic state, whose order, uneven filling of the orbitals or slight distortion can give a site a gradient or an asymmetry that the structure's symmetry forbids. Where it makes a site's atoms differ, the largest is given. An NQR line leaves out the hyperfine field of that order, which would split it.", "The remaining notes are on the crystal's structure and ground state.", "r²SCAN can choose the wrong magnetic order, or give one to a crystal that really has none."], "caution": "The crystal's structure or ground state is in some doubt; see the notes after the results.", "structure": {"cell": {"a": 6.501, "c": 13.514}, "sites": [["Mn", "2c", "1/3", "2/3", 0.25], ["Mn", "4f", "1/3", "2/3", -0.0037], ["Si", "4e", 0, 0, 0.0849], ["Se", "12i", -0.0038, 0.3385, 0.6265]], "relaxed_in": "r²SCAN", "starting_structure": "a calculated one from the Materials Project"}, "values": {"sites": {"Mn1": {"Vzz_1e21_V_per_m2": -0.65, "asymmetry": 0.0, "Vzz_axis": "along c", "isotope": "55Mn", "quadrupole_coupling_size_MHz": 5.16, "highest_NQR_line_MHz": 1.55}, "Mn2": {"Vzz_1e21_V_per_m2": -0.95, "asymmetry": 0.0, "Vzz_axis": "along c", "isotope": "55Mn", "quadrupole_coupling_size_MHz": 7.61, "highest_NQR_line_MHz": 2.28}, "Si": {"Vzz_1e21_V_per_m2": -3.5, "asymmetry": 0.0}, "Se": {"Vzz_1e21_V_per_m2": 23.2, "asymmetry": 0.36}}}, "ground_state": {"method": "r²SCAN", "program": "dft", "energy_above_hull_meV_per_atom": 9, "magnetic_order": "ferrimagnetic"}, "notes_on_the_results": {"notes": ["By Löwdin's projections, Mn1's d orbitals hold 5.37 electrons, and dxy + dx²−y² − (dxz + dyz)/2 − dz² is −0.02, with z along the axis of Vzz; Mn2's d orbitals hold 5.34 electrons, and dxy + dx²−y² − (dxz + dyz)/2 − dz² is −0.02, with z along the axis of Vzz. These counts move charge from anions to cations, so they compare only between sites with like neighbours, and to about 0.03 electron. A positive imbalance makes Vzz more positive, but uneven p orbitals, which aren't counted, often outweigh it.", "The remaining notes are on the crystal's structure and ground state.", "In rougher runs, whose k-points may differ, another magnetic order lies only 0.3 meV per Mn below the one that is given, and has a gap in r²SCAN that is about 0.5 eV wider.", "Without a U, the gap in r²SCAN of a compound with moments on an open d shell can be several times too narrow."]}, "run_times": {"this_property": ["r²SCAN single point with electric field gradients (22 atoms, 108 k-points, spin-polarised): 30 s on 16 vCPUs (AMD EPYC).", "r²SCAN single point (22 atoms, 108 k-points, spin-polarised): 54 s on 16 vCPUs (AMD EPYC).", "Together these used 22 vCPU-minutes."]}}